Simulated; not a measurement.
{"formula": "C13H13NOS", "space_group": "Pc", "property": "orbital make-up of the electronic states", "method": {"name": "r²SCAN+rVV10, with Löwdin's projections of the states", "program": "our DFT code", "known_error": "In our tests on 61 crystals, our DFT code and VASP agreed within 0.05 eV on a centre and 1 point on a share nine times in ten, but another choice of orbitals often changes a share by 10 to 60% of itself, and typically moves a centre by 0.1 eV, or by 0.3 for an early metal's d and 0.7 for a metal's p."}, "notes": ["Our DFT code projects the states on free atoms' orbitals, made orthogonal by Löwdin's method, and our own script averages over energy, so counts and shares are approximate.", "A shell's centre is the mean energy of the middle 80% of its filled states, over all its element's atoms, and its marks are the means around their 10% and 90% points. Its count includes its share of the bonds, so a formally empty shell has one too.", "Energies are from the valence-band top, and states are counted down to −12 eV. A shell may have gaps between its marks, so its centre is a mean and needn't be a level. Weight in a distant band can pull a mark far out, and the centre too.", "The shares of the highest filled and the lowest empty state are means over any states that are degenerate with them. Those within 0.3 eV can differ, since a flatter band nearby can outweigh that state.", "The rest of the states lies in shells that aren't named, such as most elements' outer s, or in no orbital, as between the atoms.", "The remaining notes are on the crystal's structure and ground state.", "In a crystal of molecules, the gap in r²SCAN+rVV10 was typically 35 to 45% narrower than by G₀W₀ in our tests."], "caution": "Some of these results are doubtful; see the notes after them.", "values": {"filled_shells": {"C 2p": {"electrons_per_atom": 2.8, "centre_eV": -4.99, "lower_mark_eV": -9.7, "upper_mark_eV": -1.1}, "H 1s": {"electrons_per_atom": 0.6, "centre_eV": -6.27, "lower_mark_eV": -10.2, "upper_mark_eV": -3.3}, "O 2p": {"electrons_per_atom": 4.7, "centre_eV": -5.44, "lower_mark_eV": -9.6, "upper_mark_eV": -1.9}, "N 2p": {"electrons_per_atom": 4.1, "centre_eV": -5.94, "lower_mark_eV": -9.3, "upper_mark_eV": -1.4}, "S 3p": {"electrons_per_atom": 4.0, "centre_eV": -2.15, "lower_mark_eV": -6.3, "upper_mark_eV": -0.1}}, "shares_within_0.3_eV_of_the_valence_band_top_percent": {"S 3p": 58, "C 2p": 30, "H 1s": 4, "O 2p": 4, "N 2p": 3, "the rest": 2}, "shares_within_0.3_eV_of_the_conduction_band_bottom_percent": {"C 2p": 84, "S 3p": 3, "H 1s": 2, "N 2p": 1, "O 2p": 1, "the rest": 10}, "shares_of_the_highest_filled_state_percent": {"S 3p": 85, "C 2p": 8, "H 1s": 4, "the rest": 2}, "shares_of_the_lowest_empty_state_percent": {"C 2p": 85, "H 1s": 2, "S 3p": 2, "the rest": 11}}, "structure": {"cell": {"a": 13.699, "b": 5.107, "c": 8.086, "beta": 106.77}, "sites": [["C", "2a", 0, 0.0333, 0], ["C", "2a", 0.0103, 0.4164, 0.8349], ["C", "2a", 0.0579, 0.199, 0.9288], ["C", "2a", 0.1691, 0.1502, 0.9573], ["C", "2a", 0.3669, 0.2925, 0.1467], ["C", "2a", 0.4144, 0.4672, 0.0619], ["C", "2a", 0.423, 0.0833, 0.238], ["C", "2a", 0.516, 0.4359, 0.0685], ["C", "2a", 0.5247, 0.0518, 0.2455], ["C", "2a", 0.5723, 0.2286, 0.1619], ["C", "2a", 0.8511, 0.2987, 0.8846], ["C", "2a", 0.8972, 0.0805, 0.9784], ["C", "2a", 0.9077, 0.4655, 0.8116], ["H", "2a", 0.0354, 0.1373, 0.5723], ["H", "2a", 0.054, 0.4502, 0.2791], ["H", "2a", 0.1887, 0.0557, 0.4848], ["H", "2a", 0.1941, 0.213, 0.847], ["H", "2a", 0.3714, 0.3689, 0.4923], ["H", "2a", 0.3871, 0.0551, 0.8041], ["H", "2a", 0.552, 0.4249, 0.5028], ["H", "2a", 0.5676, 0.1124, 0.815], ["H", "2a", 0.6964, 0.2529, 0.0702], ["H", "2a", 0.7062, 0.0312, 0.2268], ["H", "2a", 0.7288, 0.5134, 0.8044], ["H", "2a", 0.8533, 0.0514, 0.5347], ["H", "2a", 0.8725, 0.3642, 0.2392], ["O", "2a", 0.7498, 0.3431, 0.866], ["N", "2a", 0.6773, 0.2082, 0.1798], ["S", "2a", 0.239, 0.3467, 0.145]], "relaxed_in": "r²SCAN+rVV10", "starting_structure": "a measured one from the Crystallography Open Database"}, "ground_state": {"method": "r²SCAN+rVV10", "program": "our DFT code", "energy_above_hull_meV_per_atom": 157, "magnetic_order": "none"}, "notes_on_the_results": {"notes": ["What a shell has below the lowest energy that is counted, as in the 2s bands of N, O and F, is left out, so its count can be short. That limit may run through a band here, so the marks and centres of H 1s may depend on it."]}, "run_times": {"this_property": ["Our DFT code, r²SCAN+rVV10 single point with density of states (58 atoms, 60 k-points, 385-point k-mesh for the density of states): 3.9 min on 16 vCPUs (Intel Xeon)."]}}